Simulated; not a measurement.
{"formula": "Li2CaPuCl8", "space_group": "P-1", "property": "magnetic ordering temperature, exchange couplings and magnons", "method": {"name": "r²SCAN+U (U = 1 eV on Pu) fit to collinear orders' energies, with a classical Monte Carlo", "program": "The DFT code and UppASD 6.0.2", "known_error": "Our tests had too few crystals with such spins to give its error."}, "notes": ["These values belong to the calculated collinear order, which may well not be the real one, and another order would have others.", "The couplings are from the energies of collinear orders, with the relaxed crystal held. 14 runs were made, in cells of up to 24 atoms. The k-meshes have 16 to 20 points.", "The Curie–Weiss temperature is much rougher than an ordering temperature, and can have the wrong sign where couplings compete.", "With the same couplings, quantum spins S would have mean-field and Curie–Weiss temperatures (S + 1)/S times as large as these classical ones.", "With a U the couplings and magnons may still be too strong. Classical spins order too low, which can hide that in the temperature.", "The remaining notes are on the crystal's structure and ground state.", "r²SCAN+U can choose the wrong magnetic order, or give one to a crystal that really has none."], "caution": "Some of these results are doubtful; see the notes after them.", "values": {"curie_temperature_K": null}, "structure": {"cell": {"a": 6.449, "b": 6.575, "c": 8.277, "alpha": 73.87, "beta": 88.92, "gamma": 78.28}, "sites": [["Li", "2i", 0.4523, 0.3624, 0.173], ["Ca", "1a", 0, 0, 0], ["Pu", "1b", 0, 0, 0.5], ["Cl", "2i", 0.1191, 0.2192, 0.6865], ["Cl", "2i", 0.112, 0.2397, 0.2064], ["Cl", "2i", 0.3688, 0.7492, 0.5586], ["Cl", "2i", 0.383, 0.7375, 0.0545]], "relaxed_in": "r²SCAN+U (U = 1 eV on Pu)", "starting_structure": "a calculated one from the Alexandria database"}, "ground_state": {"method": "r²SCAN+U", "program": "dft", "energy_above_hull_meV_per_atom": 25, "magnetic_order": "ferromagnetic", "kind_of_order_is_decided_in_this_method": false}, "notes_on_the_results": {"notes": ["Because of the f moments of Pu, none of the figures below is given as a value.", "They are fitted to E = −Σ J e·e over pairs of unit vectors, so a positive J favours parallel spins. There are 5 couplings, out to 9.0 Å, which take in those of longer bonds. The fit misses the energies by 0.00 meV per spin, where those energies span 0.10 meV per spin. The spins are Pu 4.0 μB, by the orders' net moments. Spin–orbit coupling is left out, and the functional describes the f moments of Pu badly, so what follows may be far from the truth.", "The chief couplings in meV, each with the first atom's number of such neighbours: Pu–Pu +0.02 (2 at 6.45 Å), +0.02 (2 at 6.58 Å), −0.02 (2 at 8.22 Å), +0.01 (2 at 8.28 Å), 0.00 (2 at 9.03 Å).", "All of one atom's couplings add up to: Pu +0.08 meV.", "Cooled in UppASD, the model ends in a spiral with a period of about 29 Å, under 0.01 meV per spin below this order. That gain is 10.0% of the cooled state's energy. In that state the Pu–Pu pairs at 6.45 Å that are parallel in this order have a mean cosine of +0.57, and the Pu–Pu pairs at 8.22 Å that are parallel in this order have a mean cosine of −0.23.", "In a classical Monte Carlo (UppASD) the cooled state orders at 0.19 K, against 0.32 K in mean field. That state isn't the collinear order that was calculated. The Curie–Weiss temperature is +0.30 K for these classical spins.", "The fit has strong couplings of opposite signs at about 8.2 Å. They may stand in for a longer bond that it lacks, in which case its ordering temperature and magnons may be far off.", "The remaining notes are on the crystal's structure and ground state.", "The ground state's moments on plutonium are the spins alone, without the orbital moments that spin–orbit coupling brings. The real moments on plutonium, and their order, may be quite different, or they may vanish.", "The magnetic order is undecided, since the lowest states are too close to rank with confidence."]}, "run_times": {"this_property": ["r²SCAN+U single point, 14 runs (24 atoms, spin-polarised): from 15 s (16 k-points) to 82 s (18 k-points) on 16 vCPUs, summing to 11 min.", "UppASD, classical Heisenberg Monte Carlo temperature scan with the model's ground state (1 spin and 5 couplings per cell, supercells of some thousands of spins): 33 s on 16 vCPUs (AMD EPYC).", "Together these used 3.1 vCPU-hours."]}}